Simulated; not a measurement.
{"formula": "CaPtGe", "space_group": "Imm2", "property": "electric field gradients and quadrupole couplings", "method": {"name": "r²SCAN", "program": "dft", "known_error": "These runs use's own PAW data, which differ from the ground state's."}, "notes": ["The gradients are for atoms at rest. Vzz is the tensor's principal value of largest size. A coupling is the size of eQVzz/h, for the isotope's tabulated quadrupole moment Q (Stone, IAEA, INDC(NDS)-0833, 2021). A site's number counts its element's sites in the structure's order.", "Spin–orbit coupling is left out, which can move the gradients at and beside Pt. In our tests it moved some heavy elements' by next to nothing, and Bi's in Bi₂Se₃ by over half.", "We haven't compared a gradient at Pt with measurement, so the known error doesn't cover it."], "caution": "Some of these results are doubtful; see the notes after them.", "values": {"sites": {"Ca1": {"Vzz_1e21_V_per_m2": 1.36, "asymmetry": 0.4, "isotope": "43Ca", "quadrupole_coupling_size_MHz": 1.34, "highest_NQR_line_MHz": 0.283}, "Ca2": {"Vzz_1e21_V_per_m2": -0.95, "asymmetry": 0.63, "isotope": "43Ca", "quadrupole_coupling_size_MHz": 0.939, "highest_NQR_line_MHz": 0.193}, "Pt": {"Vzz_1e21_V_per_m2": 24.6, "asymmetry": 0.03, "Vzz_axis": "at 86° to its shortest bond (to Ge)"}, "Ge": {"Vzz_1e21_V_per_m2": 7.39, "asymmetry": 0.1, "isotope": "73Ge", "quadrupole_coupling_size_MHz": 35.0, "highest_NQR_line_MHz": 5.83}}}, "structure": {"cell": {"a": 4.333, "b": 7.324, "c": 7.48}, "sites": [["Ca", "2a", 0, 0, 0], ["Ca", "2b", 0, 0.5, 0.0968], ["Pt", "4d", 0, 0.2084, 0.3866], ["Ge", "4d", 0, 0.312, 0.7137]], "relaxed_in": "r²SCAN", "starting_structure": "a calculated one from the Open Quantum Materials Database"}, "ground_state": {"method": "r²SCAN", "program": "dft", "energy_above_hull_meV_per_atom": 0, "magnetic_order": "none"}, "notes_on_the_results": {"notes": ["Among the atoms of Pt, Vzz lies along 2 different directions.", "By Löwdin's projections in the DFT code, Pt's d orbitals hold 9.09 electrons, and dxy + dx²−y² − (dxz + dyz)/2 − dz² is −0.14, with z along the axis of Vzz. These counts move charge from anions to cations, so they compare only between sites with like neighbours, and to about 0.03 electron. A positive imbalance makes Vzz more positive, but uneven p orbitals, which aren't counted, often outweigh it.", "The gradient at Pt is what is left of large parts that cancel.", "At Ca1, Ca2 and Ge, a coarser mesh of k-points may change the gradient by up to a quarter, or by 0.04 × 10²¹ V/m² where it is small."]}, "run_times": {"this_property": ["r²SCAN single point with electric field gradients (6 atoms, 3,600 k-points): 3.4 min on 4 vCPUs (Intel Xeon).", "r²SCAN single point with electric field gradients on a coarser k-mesh as a check (6 atoms, 2,048 k-points): 73 s on 4 vCPUs (Intel Xeon).", "r²SCAN single point (6 atoms, 768 k-points): 33 s on 4 vCPUs (AMD EPYC).", "Together these used 21 vCPU-minutes."]}}